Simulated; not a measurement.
{"formula": "Ca2Rh4GaGe3", "space_group": "P-4m2", "property": "electric field gradients and quadrupole couplings", "method": {"name": "r²SCAN", "program": "dft", "known_error": "In our tests on 74 crystals, 83 quadrupole couplings of various elements lay typically 10% from the measured ones, and within 25% four times in five, though small ones can be far off."}, "notes": ["The gradients are for atoms at rest. Vzz is the tensor's principal value of largest size. A coupling is the size of eQVzz/h, for the isotope's tabulated quadrupole moment Q (Stone, IAEA, INDC(NDS)-0833, 2021). A site's number counts its element's sites in the structure's order."], "caution": "Some of these results are doubtful; see the notes after them.", "structure": {"cell": {"a": 4.184, "c": 10.16}, "sites": [["Ca", "2g", 0, 0.5, 0.2487], ["Rh", "1a", 0, 0, 0], ["Rh", "1b", 0.5, 0.5, 0], ["Rh", "2g", 0, 0.5, 0.6321], ["Ga", "1c", 0.5, 0.5, 0.5], ["Ge", "1d", 0, 0, 0.5], ["Ge", "2g", 0, 0.5, 0.8733]], "relaxed_in": "r²SCAN", "starting_structure": "a calculated one from the Alexandria database"}, "values": {"sites": {"Ca": {"Vzz_1e21_V_per_m2": 0.71, "asymmetry": 0.2, "isotope": "43Ca", "quadrupole_coupling_size_MHz": 0.7, "highest_NQR_line_MHz": 0.149}, "Rh1": {"Vzz_1e21_V_per_m2": 3.43, "asymmetry": 0.0}, "Rh2": {"Vzz_1e21_V_per_m2": 4.02, "asymmetry": 0.0}, "Rh3": {"Vzz_1e21_V_per_m2": 3.17, "asymmetry": 0.96}, "Ga": {"Vzz_1e21_V_per_m2": -2.3, "asymmetry": 0.0, "Vzz_axis": "along c", "isotope": "69Ga", "quadrupole_coupling_size_MHz": 9.5, "highest_NQR_line_MHz": 4.75}, "Ge1": {"Vzz_1e21_V_per_m2": -5.42, "asymmetry": 0.0, "isotope": "73Ge", "quadrupole_coupling_size_MHz": 25.7, "highest_NQR_line_MHz": 4.28}, "Ge2": {"Vzz_1e21_V_per_m2": -4.96, "asymmetry": 0.08, "isotope": "73Ge", "quadrupole_coupling_size_MHz": 23.5, "highest_NQR_line_MHz": 3.92}}}, "ground_state": {"method": "r²SCAN", "program": "dft", "energy_above_hull_meV_per_atom": 38, "magnetic_order": "none"}, "notes_on_the_results": {"notes": ["By Löwdin's projections, Ga's p orbital along the axis of Vzz holds 0.80 electrons, and the two across it 0.68 each on average. These counts move charge from anions to cations, so they compare only between sites with like neighbours, and to about 0.03 electron. In our tests an imbalance of under 0.2 electron followed the gradient poorly.", "At Ca, Rh1, Rh2, Rh3, Ge1 and Ge2, a coarser mesh of k-points may change the gradient by up to a quarter, or by 0.04 × 10²¹ V/m² where it is small.", "Where the asymmetry is near 1, Vzz's sign and axis say little."]}, "run_times": {"this_property": ["r²SCAN single point with electric field gradients (10 atoms, 2,250 k-points): 32 s on 16 vCPUs (AMD EPYC).", "r²SCAN single point with electric field gradients (10 atoms, 1,024 k-points): 48 s on 4 vCPUs (AMD EPYC).", "r²SCAN single point (10 atoms, 486 k-points): 45 s on 4 vCPUs (AMD EPYC).", "Together these used 15 vCPU-minutes."]}}